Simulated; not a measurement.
{"formula": "HfNi4Al", "space_group": "F-43m", "property": "Bader charges", "method": {"name": "r²SCAN, with Bader's analysis of the density", "program": "our DFT code", "known_error": "In our tests on over 100 crystals, our DFT code's and VASP's mean charges of an element differed by 0.01 e in the median, and by about 0.3 e at most, in perchlorates, where our DFT code's match a calculation with all the electrons."}, "notes": ["A Bader charge is not an oxidation state: in a salt it's usually smaller, and in an alloy it also counts how the atoms share the space.", "Our own script averages the atoms' charges, and gives any maximum of the density on a bond between two like atoms of a non-metal or metalloid to those atoms.", "Electrons between the atoms, as in an electride, count as an atom's unless the density has a maximum there.", "The values leave out spin–orbit coupling."], "structure": {"cell": {"a": 6.707}, "sites": [["Hf", "4a", 0, 0, 0], ["Ni", "16e", 0.6244, 0.6244, 0.6244], ["Al", "4c", 0.25, 0.25, 0.25]], "relaxed_in": "r²SCAN", "starting_structure": "a calculated one from the Alexandria database"}, "values": {"mean_charges_e": {"Hf": 1.58, "Ni": -0.67, "Al": 1.1}, "mean_basin_volumes_Å3": {"Hf": 13.1, "Ni": 13.1, "Al": 10.0}}, "ground_state": {"method": "r²SCAN", "program": "our DFT code", "energy_above_hull_meV_per_atom": 75, "magnetic_order": "none"}, "run_times": {"this_property": ["Our DFT code, r²SCAN single point with Bader charges (6 atoms, 11×11×11 k-mesh): 14 s on 4 vCPUs (AMD EPYC)."]}}